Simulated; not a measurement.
{"formula": "Zn3BeO4", "space_group": "Pmn2_1", "property": "point defect", "of": {"defect": "interstitial H"}, "method": {"name": "r²SCAN supercell at one k-point, searched from several starting structures in PBEsol, corrected for its size, and set against HSE06's band edges", "program": "VASP 6.6.1, with our DFT code for the band edges and the permittivity, and pydefect 0.10.1 for the correction", "known_error": "Hydrogen's levels were 0.07 eV from measured ones on average in eight semiconductors, though in wide gaps it came out deep where a shallow state is also seen; formation energies were 0.5 eV off for Schottky and Frenkel pairs, nearly all in halides, and a like calculation of neutral oxygen vacancies was 0.8 eV off."}, "notes": ["Charges from +1 to −1 were calculated, in a supercell of 64 atoms whose images lie 9.6 Å apart. There, at one mean-value k-point, away from Γ, VASP relaxed twelve defect structures with PBEsol, and then, with r²SCAN, the best at each charge that the defect held. A relaxation stops, often at its first step in the second functional, once it is predicted to gain under 4 meV more in the first or 8 meV in the second, and that gain is counted. One that runs out of steps may have up to 50 meV left. The size correction (after Kumagai and Oba) uses a static permittivity of 8.3 to 9.0 by axis.", "Only its likeliest places were calculated, so a lower one may have been missed. Only the nearest neighbours are listed, so longer bonds may be left out. HSE06 often makes so wide a gap too narrow, by a few tenths of an eV or, in the widest, by over 2 eV, so levels may lie further from one edge or both than is given, and one just inside the true gap may be missed. The edges' error also passes into the formation energies of charged states, and of those with a shallow or localised carrier.", "The remaining notes are on the crystal's structure and ground state.", "The gap of an oxide of Zn, Cd, In or tetravalent Sn in r²SCAN is often half the real one."], "caution": "The crystal's structure or ground state is in some doubt; see the notes after the results.", "values": {"host_band_gap_eV": 3.48, "stable_charges": [1, -1], "transition_levels": [{"charges": "+1/-1", "above_valence_band_eV": 3.25, "below_conduction_band_eV": 0.24}], "formation_energy_with_fermi_level_at_valence_band_top_eV": {"+1": -0.85, "-1": 5.64}, "formation_energy_with_fermi_level_in_mid_gap_eV": 0.89, "growth_for_these_energies": {"favours_the_defect": "most", "chemical_potentials_from_elements_at_0_K_eV": {"H": -0.71}, "in_equilibrium_with": ["H₂ gas at 1000 K and 1 bar"]}}, "structure": {"cell": {"a": 6.163, "b": 5.35, "c": 5.011}, "sites": [["Zn", "2a", 0, 0.1536, 0], ["Zn", "4b", 0.2476, 0.3283, 0.4979], ["Be", "2a", 0, 0.8273, 0.4966], ["O", "2a", 0, 0.1199, 0.6066], ["O", "2a", 0, 0.8229, 0.1689], ["O", "4b", 0.2231, 0.6817, 0.6047]], "relaxed_in": "r²SCAN", "starting_structure": "a calculated one from the Alexandria database"}, "ground_state": {"method": "r²SCAN", "program": "our DFT code", "energy_above_hull_meV_per_atom": 23, "magnetic_order": "none"}, "notes_on_the_results": {"notes": ["Aligned by the mean electrostatic potential, HSE06's valence-band top lies 0.93 eV below r²SCAN's, and its conduction-band bottom 0.34 eV above r²SCAN's, whose gap is 2.22 eV with the supercell's settings. Unless it is said below, a deep level stays put while those edges move, so its depth changes by that edge's shift.", "The level (+1/−1) takes more than one electron at once (negative U), and there the charge 0 lies 0.18 eV higher by a hydrogen-like estimate.", "At a charge of +1, it has 1 O at 0.99 Å. At a charge of −1, it has 3 Zn at 1.70 to 1.88 Å.", "H₂ is taken as no richer than at 1000 K and 1 bar, and all else is at 0 K. Steam and hydrogen's other gaseous compounds are counted only as solids at 0 K, so in a crystal that hydrogen reduces easily the true formation energy is higher. With the Fermi level less than 0.85 eV above the valence-band top its energy is below zero, so it would form until it had pushed the Fermi level back.", "The remaining notes are on the crystal's structure and ground state.", "Learned potentials relaxed some other structures of this formula and put them higher, and DFT didn't calculate them, so one may still be lower."]}, "run_times": {"this_property": ["Our DFT code, r²SCAN single point (16 atoms, 72 k-points): 12 s on 4 vCPUs (AMD EPYC).", "Our DFT code, HSE06 single point (16 atoms, 64 k-points): 37 s on 16 vCPUs (AMD EPYC).", "Our DFT code, r²SCAN single point with band energies (16 atoms, 108 k-points, bands at 4 k-points): 17 s on 4 vCPUs (AMD EPYC).", "Our DFT code, r²SCAN DFPT Γ-point phonons, permittivity and Born charges with their ground state (16 atoms, 96 k-points, further k-points of its own for the field's response): 62 s on 16 vCPUs (AMD EPYC).", "pydefect, finite-size charge corrections, 12 runs: 2 to 3 s each on 4 vCPUs (AMD EPYC), summing to 27 s.", "Its runs, timed or not, include those on the perfect crystal, and any on an element, but not those behind its hull of competing phases."]}}